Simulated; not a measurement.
{"formula": "TiVSb", "space_group": "I4/mmm", "property": "orbital make-up of the electronic states", "method": {"name": "r²SCAN, with Löwdin's projections of the states", "program": "our DFT code", "known_error": "In our tests on 61 crystals, our DFT code and VASP agreed within 0.05 eV on a centre and 1 point on a share nine times in ten, but another choice of orbitals often changes a share by 10 to 60% of itself, and typically moves a centre by 0.1 eV, or by 0.3 for an early metal's d and 0.7 for a metal's p."}, "notes": ["Our DFT code projects the states on free atoms' orbitals, made orthogonal by Löwdin's method, and our own script averages over energy, so counts and shares are approximate.", "A shell's centre is the mean energy of the middle 80% of its filled states, over all its element's atoms, and its marks are the means around their 10% and 90% points. Its count includes its share of the bonds, so a formally empty shell has one too.", "Energies are from the Fermi level, and states are counted down to −17 eV. A shell may have gaps between its marks, so its centre is a mean and needn't be a level. Weight in a distant band can pull a mark far out, and the centre too.", "Densities of states are of both spins, and are converged to about 5%, except beside narrow peaks and in dips. Those at the Fermi level are averaged over about 0.1 eV, so beside a steep edge they take in its tail.", "The rest of the states lies in shells that aren't named, such as most elements' outer s, or in no orbital, as between the atoms. Most metals' empty p shells aren't projected on, so their neighbours' counts and shares take in part of that weight.", "These states are calculated without spin–orbit coupling, which would split Sb 5p."], "caution": "The crystal's structure or ground state is in some doubt; see the notes after the results.", "structure": {"cell": {"a": 3.942, "c": 13.819}, "sites": [["Ti", "4e", 0, 0, 0.1572], ["V", "4c", 0, 0.5, 0], ["Sb", "4e", 0, 0, 0.3596]], "relaxed_in": "r²SCAN", "starting_structure": "a calculated one from the Alexandria database"}, "values": {"filled_shells": {"Ti 3d": {"electrons_per_atom": 3.0, "centre_eV": -1.71, "lower_mark_eV": -4.8, "upper_mark_eV": -0.3}, "V 3d": {"electrons_per_atom": 4.0, "centre_eV": -1.54, "lower_mark_eV": -3.8, "upper_mark_eV": -0.4}, "Sb 5s": {"electrons_per_atom": 1.5, "centre_eV": -10.54, "lower_mark_eV": -11.4, "upper_mark_eV": -8.1}, "Sb 5p": {"electrons_per_atom": 3.8, "centre_eV": -3.91, "lower_mark_eV": -5.6, "upper_mark_eV": -2.2}}, "states_at_the_fermi_level_per_eV_per_atom": 0.62, "mean_states_per_eV_per_atom_in_ranges_from_the_fermi_level": {"−1.5 to 0 eV": 1.03, "−0.3 to 0 eV": 0.8, "0 to 0.3 eV": 0.5, "0 to 1.5 eV": 1.19}, "shares_at_the_fermi_level_percent": {"Ti 3d": 56, "V 3d": 35, "Sb 5p": 4, "the rest": 5}, "states_at_the_fermi_level_per_eV_per_atom_of_its_element": {"Ti 3d": 1.04, "V 3d": 0.66, "Sb 5s": 0.005, "Sb 5p": 0.065}}, "ground_state": {"method": "r²SCAN", "program": "our DFT code", "energy_above_hull_meV_per_atom": 15, "magnetic_order": "antiferromagnetic"}, "notes_on_the_results": {"notes": ["Within 1.5 eV of the Fermi level the density of states, per eV and atom and averaged over about 0.1 eV, is highest (2.26) at +1.30 eV. Within 1.5 eV of the Fermi level it is lowest (0.47) at +0.15 eV.", "The remaining notes are on the crystal's structure and ground state.", "Only some starts reach its moments, and DFT often gives such a metal moments that the real one lacks, so this one's may not be real."]}, "run_times": {"this_property": ["Our DFT code, r²SCAN single point with density of states (6 atoms, 9×9×9 k-mesh, 17×17×17 k-mesh for the density of states, spin-polarised): 63 s on 16 vCPUs (Intel Xeon)."]}}